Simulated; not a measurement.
{"formula": "La2NiPt3Ge4", "space_group": "P-4m2", "property": "plasma frequency and Fermi velocity", "method": {"name": "r²SCAN", "program": "The DFT code and BoltzTraP2 26.3.1", "known_error": "In our tests on 28 metals, its plasma frequencies missed the measured ones by 13% in the median and were mostly too high, most of all in the magnets Fe and FeSn, at 1.7 and 2.6 times the measured."}, "notes": ["BoltzTraP2 interpolated the bands from 660 irreducible k-points. The sums over the Fermi surface are at 300 K, without spin–orbit coupling. The plasma frequency is Drude's, unscreened. All electrons are taken to have one mean free path λ, which isn't calculated. Correlations that make electrons heavier are left out."], "structure": {"cell": {"a": 4.361, "c": 9.992}, "sites": [["La", "2g", 0, 0.5, 0.2496], ["Ni", "1a", 0, 0, 0], ["Pt", "1b", 0.5, 0.5, 0], ["Pt", "2g", 0, 0.5, 0.6252], ["Ge", "1c", 0.5, 0.5, 0.5], ["Ge", "1d", 0, 0, 0.5], ["Ge", "2g", 0, 0.5, 0.8775]], "relaxed_in": "r²SCAN", "starting_structure": "a calculated one from the Alexandria database"}, "values": {"plasma_frequency_eV": 4.25, "rms_fermi_velocity_1e5_m_per_s": 4.73, "resistivity_times_mean_free_path_1e-16_ohm_m2": 13.7, "lowest_plasma_frequency_eV": 2.17, "highest_plasma_frequency_eV": 4.97, "resistivity_times_mean_free_path_along_best_axis_1e-16_ohm_m2": 10.1, "resistivity_times_mean_free_path_along_worst_axis_1e-16_ohm_m2": 46.2}, "ground_state": {"method": "r²SCAN", "program": "dft", "energy_above_hull_meV_per_atom": 9, "magnetic_order": "none"}, "notes_on_the_results": {"notes": ["The plasma frequency is 4.97 eV in the ab plane and 2.17 along c, with a root mean square of 4.25. On their own k-mesh, these sums have 0.59 states per eV and atom at the Fermi level.", "The resistivity times λ is 10.1 × 10⁻¹⁶ Ω m² in the ab plane and 46.2 along c, with a harmonic mean of 13.7."]}, "run_times": {"this_property": ["r²SCAN single point with band energies (10 atoms, 256 k-points, bands at 50 k-points): 31 s on 4 vCPUs (AMD EPYC).", "r²SCAN single point with band energies, 6 runs (10 atoms, 256 k-points): from 14 s (bands at 126 k-points) to 43 s (bands at 320 k-points) on 16 vCPUs (AMD EPYC), summing to 2.8 min.", "BoltzTraP2, band interpolation and Boltzmann transport, 4 runs (10 atoms, 7 bands): from 4 s (50 irreducible k-points) to 6 s (276 irreducible k-points) on 4 vCPUs (AMD EPYC), summing to 19 s.", "Together these used 48 vCPU-minutes."]}}